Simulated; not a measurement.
{"formula": "BiAuOSe", "space_group": "P2_1", "property": "relaxed structure and formation energy", "method": {"name": "r²SCAN", "program": "dft", "known_error": "On compounds other than oxides and halides in our tests, it missed measured formation enthalpies by 0.06 eV per atom and volumes by 1.6% on average. Its competing phases and elements may have used any of our builds. Put on one zero, their energies agreed within 0.13 meV per atom in nine of ten, but about one magnetic run in fifty ended in another state."}, "notes": ["The values with spin–orbit coupling rest on a further run, with no atom moved. All the others leave it out. In our tests on four compounds of Pb, formation energies lay 0.12 eV per atom below measured enthalpies on average without the coupling, and 0.03 below with it.", "The hull is built from a list of measured and predicted phases of these elements, in the same method. Most of those were relaxed by a learned potential and then loosely by DFT, which in a few left the potential's cell as it was.", "In our tests the cohesive energies of 22 transition metals missed by 0.4 eV per atom on average, and a compound carries its elements' errors in proportion.", "Without spin–orbit coupling, which lowers free atoms of Tl, Pb, Bi and Po, the cohesive energy is too high.", "A label such as Bi1 counts that element's sites, in the structure's order.", "Our list of phases has no other structure of this formula, so none was compared.", "Without spin–orbit coupling, the gap in r²SCAN of a compound of Pb, Bi or Po can be far wider than the real one, as it is in PbTe and Bi₂Te₃.", "With spin–orbit coupling a gap in r²SCAN is usually too narrow, so it needn't be nearer the real one than the gap without."], "structure": {"cell": {"a": 5.781, "b": 5.786, "c": 10.839, "beta": 94.32}, "sites": [["Bi", "2a", -0.0299, 0, 0.1237], ["Bi", "2a", 0.486, 0.9988, 0.8953], ["Au", "2a", 0.1318, 0.4917, 0.4926], ["Au", "2a", 0.351, 0.2193, 0.3097], ["O", "2a", 0.2589, 0.2623, 0.9938], ["O", "2a", 0.2631, 0.7389, 0.9888], ["Se", "2a", 0.0273, 0.5031, 0.2693], ["Se", "2a", 0.3542, 0.4261, 0.6892]], "relaxed_in": "r²SCAN", "before_relaxation": {"source": "a calculated one from the Open Quantum Materials Database", "space_group": "P2_1", "cell": {"a": 5.79, "b": 5.773, "c": 11.046, "beta": 97.42}, "sites": [["Bi", "2a", 0.003, 0, 0.1163], ["Bi", "2a", 0.4717, 0.993, 0.8919], ["Au", "2a", 0.1338, 0.4566, 0.4869], ["Au", "2a", 0.3797, 0.2009, 0.3087], ["O", "2a", 0.2524, 0.2482, 0.9977], ["O", "2a", 0.2574, 0.7366, 0.9963], ["Se", "2a", 0.0542, 0.4926, 0.2634], ["Se", "2a", 0.3224, 0.4065, 0.6968]]}}, "values": {"formation_energy_eV_per_atom": -0.61, "energy_above_hull_meV_per_atom": 78, "cohesive_energy_eV_per_atom": 3.38, "band_gap_eV": 1.41, "gap_is_direct": true, "least_direct_gap_eV": 1.41, "density_g_per_cm3": 9.2, "volume_Å3_per_atom": 22.59, "magnetic_order": "none", "formation_energy_with_spin_orbit_eV_per_atom": -0.498, "band_gap_with_spin_orbit_eV": 1.14, "least_direct_gap_with_spin_orbit_eV": 1.17, "dimensions_of_bonding": 3, "is_polar": true, "nearest_neighbours_Å": {"Bi–O": 2.23, "Au–Se": 2.4}, "neighbours": {"Bi1": "4 O (2 at 2.23 to 2.24 and 2 at 2.72 to 2.77 Å, the nearest two 76° apart), 3 Se (1 at 2.90, 1 at 3.28 and 1 at 3.32 Å) and 1 Au at 3.14 Å", "Bi2": "4 O at 2.27 to 2.32 Å, 1 Au at 2.96 Å and 3 Se (1 at 3.35, 1 at 3.38 and 1 at 3.44 Å) [1 more Se at 4.04 Å]", "Au1": "2 Se at 2.43 and 2.45 Å (161° apart) and 1 Au at 2.90 Å", "Au2": "2 Se at 2.40 and 2.50 Å (170° apart), 1 Au at 2.90 Å and 2 Bi at 2.96 and 3.14 Å", "O1 and O2": "4 Bi (3 at 2.23 to 2.32 and 1 at 2.72 to 2.77 Å)", "Se1": "2 Au at 2.45 and 2.50 Å (72° apart) and 4 Bi at 3.28 to 3.44 Å", "Se2": "2 Au at 2.40 and 2.43 Å (103° apart) and 2 Bi at 2.90 and 3.38 Å"}, "shortest_distances_of_other_pairs_Å": {"Bi–Bi": 3.59}, "lowest_mixture_of_other_formulas": [{"formula": "Bi2O2Se", "space_group": "I4/mmm", "share_of_atoms": 0.625, "formation_energy_eV_per_atom": -1.048, "structure_is_from": "the Materials Project"}, {"formula": "AuSe", "space_group": "C2/m", "share_of_atoms": 0.25, "formation_energy_eV_per_atom": -0.132, "structure_is_from": "the Materials Project"}, {"formula": "Au", "share_of_atoms": 0.125}], "energy_above_that_mixture_meV_per_atom": 78}, "notes_on_the_results": {"notes": ["DFT reaches this structure both by itself and after a learned potential has taken the relaxation's first steps. No distortion of lower symmetry was looked for, except any that an order of spins or orbitals brings, so the crystal may be unstable against one.", "Through its 4 O and 3 Se, each Bi shares a face with 1 Bi, edges with 7 Bi, and corners with 2 Bi. That count leaves out Au.", "The formation energy is relative to rhombohedral Bi, fcc Au, O₂ molecules and trigonal Se.", "No moments survive from a start with parallel spins.", "The band gap is direct, at the zone-boundary point k = (0, 0, 0.5). Here k is in the reciprocal axes of the conventional cell."]}, "run_times": {"relaxation_and_ground_state": ["The learned potential PET-MAD, first guess at the structure, which DFT may not use (16 atoms): 13 s on 4 vCPUs (AMD EPYC).", "r²SCAN single point, 3 runs (16 atoms): from 15 s (18 k-points) to 47 s (36 k-points, spin-polarised) on 4 vCPUs (AMD EPYC), summing to 1.7 min.", "r²SCAN single point (16 atoms, 120 k-points): 18 s on 16 vCPUs (AMD EPYC).", "r²SCAN relaxation (16 atoms, 36 k-points, 8 steps): 23 s on 16 vCPUs (AMD EPYC).", "r²SCAN relaxation (16 atoms, 18 k-points, 7 steps): 37 s on 4 vCPUs (AMD EPYC).", "r²SCAN single point with band energies, 2 runs (16 atoms, 36 k-points): 17 s (bands at 36 k-points) and 34 s (bands at 85 k-points) on 16 vCPUs (AMD EPYC).", "r²SCAN single point with band energies (16 atoms, 36 k-points, bands at 20 k-points): 39 s on 4 vCPUs (AMD EPYC).", "r²SCAN+SOC single point with band energies, 2 runs (16 atoms, 18 k-points): 29 s (bands at 11 k-points) and 39 s (with a search for the band edges over many further k-points) on 16 vCPUs (AMD EPYC).", "Together these used 55 vCPU-minutes."]}}